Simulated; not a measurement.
{"formula": "Rb2B4O7", "space_group": "P-1", "property": "relaxed structure and formation energy", "method": {"name": "r²SCAN", "program": "dft", "known_error": "On oxides and halides in our tests, it missed measured formation enthalpies by 0.07 eV per atom and volumes by 1% on average. Its competing phases and elements may have used any of our builds. Put on one zero, their energies agreed within 0.13 meV per atom in nine of ten, but about one magnetic run in fifty ended in another state."}, "notes": ["A learned potential took the relaxation's first steps, and DFT finished it. No distortion of lower symmetry was looked for, except any that an order of spins or orbitals brings, so the crystal may be unstable against one.", "The hull is built from a list of measured and predicted phases of these elements, in the same method. Most of those were relaxed by a learned potential and then loosely by DFT, which in a few left the potential's cell as it was.", "A label such as Rb1 counts that element's sites, in the structure's order.", "The formation energy is relative to bcc Rb, α-rhombohedral B and O₂ molecules.", "Our list of phases has no other structure of this formula, so none was compared.", "The gap in r²SCAN is typically 20 to 30% too narrow, by our tests."], "values": {"formation_energy_eV_per_atom": -2.558, "energy_above_hull_meV_per_atom": 0, "cohesive_energy_eV_per_atom": 6.11, "band_gap_eV": 5.28, "gap_is_direct": false, "least_direct_gap_eV": 5.31, "density_g_per_cm3": 3.25, "volume_Å3_per_atom": 12.81, "magnetic_order": "none", "dimensions_of_bonding": 3, "is_polar": false, "nearest_neighbours_Å": {"B–O": 1.36, "Rb–O": 2.75}, "neighbours": {"Rb1": "9 O at 2.75 to 3.47 Å [1 more O at 3.60 Å]", "Rb2": "12 O at 2.81 to 3.65 Å [2 more O at 3.81 to 3.90 Å]", "Rb3": "9 O at 2.79 to 3.34 Å [1 more O at 3.74 Å]", "Rb4": "10 O at 2.79 to 3.47 Å [2 more O at 3.70 to 3.71 Å]", "B1, B4, B7 and B8": "4 O at 1.43 to 1.51 Å", "B2, B3, B5 and B6": "3 O at 1.36 to 1.38 Å", "O1": "2 B at 1.38 and 1.49 Å (117° apart) and 4 Rb (1 at 2.79 and 3 at 3.23 to 3.49 Å)", "O2": "2 B at 1.37 and 1.48 Å (142° apart) and 4 Rb at 3.02 to 3.27 Å", "O3, O5 and O11": "2 B at 1.37 to 1.51 Å (121 to 132° apart) and 3 Rb at 2.95 to 3.47 Å", "O4, O7, O9 and O12": "2 B at 1.36 to 1.50 Å (116 to 130° apart) and 2 Rb at 2.75 to 3.12 Å", "O6": "2 B at 1.37 and 1.49 Å (129° apart) and 2 Rb at 2.83 and 3.20 Å", "O8": "2 B at 1.37 and 1.50 Å (122° apart) and 3 Rb (1 at 2.81, 1 at 3.28 and 1 at 3.49 Å)", "O10": "2 B at 1.44 and 1.46 Å (110° apart) and 3 Rb (1 at 2.88, 1 at 2.91 and 1 at 3.47 Å)", "O13": "2 B at 1.37 and 1.45 Å (132° apart) and 1 Rb at 2.81 Å", "O14": "2 B at 1.38 and 1.50 Å (117° apart) and 3 Rb (1 at 2.82, 1 at 2.86 and 1 at 3.19 Å)"}, "shortest_distances_of_other_pairs_Å": {"Rb–B": 3.2, "Rb–Rb": 3.57}, "lowest_mixture_of_other_formulas": [{"formula": "Rb3B7O12", "space_group": "P-1", "share_of_atoms": 0.846, "formation_energy_eV_per_atom": -2.561, "structure_is_from": "the Materials Project"}, {"formula": "RbBO2", "space_group": "R-3c", "share_of_atoms": 0.154, "formation_energy_eV_per_atom": -2.44, "structure_is_from": "the Materials Project"}], "energy_above_that_mixture_meV_per_atom": -15}, "measured": ["Measured: volume 12.80 Å³/atom (diffraction)."], "structure": {"cell": {"a": 6.656, "b": 9.861, "c": 10.642, "alpha": 89.27, "beta": 76.62, "gamma": 78.69}, "sites": [["Rb", "2i", 0.1383, 0.124, 0.0501], ["Rb", "2i", 0.1682, 0.5201, 0.125], ["Rb", "2i", 0.259, 0.6205, 0.5079], ["Rb", "2i", 0.2624, 0.9906, 0.406], ["B", "2i", 0.0624, 0.1616, 0.7403], ["B", "2i", 0.1978, 0.2906, 0.5521], ["B", "2i", 0.2967, 0.9136, 0.7351], ["B", "2i", 0.3361, 0.3104, 0.7495], ["B", "2i", 0.3528, 0.793, 0.1474], ["B", "2i", 0.3709, 0.5588, 0.8025], ["B", "2i", 0.4052, 0.2919, 0.3202], ["B", "2i", 0.4318, 0.7743, 0.8987], ["O", "2i", 0.0328, 0.2346, 0.6203], ["O", "2i", 0.1401, 0.8441, 0.1687], ["O", "2i", 0.1644, 0.0165, 0.6902], ["O", "2i", 0.1865, 0.2268, 0.8054], ["O", "2i", 0.2101, 0.3064, 0.4218], ["O", "2i", 0.2756, 0.4471, 0.8214], ["O", "2i", 0.2973, 0.9017, 0.8632], ["O", "2i", 0.3152, 0.6579, 0.9004], ["O", "2i", 0.3375, 0.333, 0.6102], ["O", "2i", 0.3689, 0.2547, 0.1982], ["O", "2i", 0.43, 0.8191, 0.643], ["O", "2i", 0.4417, 0.7522, 0.2494], ["O", "2i", 0.4764, 0.7875, 0.0247], ["O", "2i", 0.4827, 0.4255, 0.3087]], "relaxed_in": "r²SCAN", "before_relaxation": {"source": "a calculated one from the Materials Project", "space_group": "P-1", "cell": {"a": 6.655, "b": 9.851, "c": 10.64, "alpha": 89.29, "beta": 76.73, "gamma": 78.8}, "sites": [["Rb", "2i", 0.1383, 0.1243, 0.0497], ["Rb", "2i", 0.1672, 0.5205, 0.1261], ["Rb", "2i", 0.2598, 0.6206, 0.5083], ["Rb", "2i", 0.2608, 0.9904, 0.4065], ["B", "2i", 0.0618, 0.1603, 0.7392], ["B", "2i", 0.1967, 0.2906, 0.5508], ["B", "2i", 0.2967, 0.9131, 0.7351], ["B", "2i", 0.3354, 0.3102, 0.7488], ["B", "2i", 0.353, 0.7936, 0.1486], ["B", "2i", 0.3705, 0.5584, 0.8033], ["B", "2i", 0.4042, 0.2923, 0.3193], ["B", "2i", 0.4317, 0.7745, 0.8999], ["O", "2i", 0.0326, 0.2331, 0.6186], ["O", "2i", 0.1407, 0.8453, 0.1702], ["O", "2i", 0.1634, 0.0151, 0.6897], ["O", "2i", 0.1863, 0.2259, 0.8042], ["O", "2i", 0.2089, 0.3069, 0.4205], ["O", "2i", 0.2747, 0.4467, 0.8214], ["O", "2i", 0.2972, 0.9017, 0.8634], ["O", "2i", 0.3147, 0.6577, 0.9013], ["O", "2i", 0.3357, 0.3337, 0.6095], ["O", "2i", 0.3687, 0.2547, 0.1969], ["O", "2i", 0.4311, 0.8186, 0.6433], ["O", "2i", 0.4424, 0.7523, 0.2505], ["O", "2i", 0.4759, 0.7882, 0.0258], ["O", "2i", 0.4821, 0.4261, 0.3076]]}}, "notes_on_the_results": {"notes": ["Through its 3 to 4 O, each B shares corners with 3 to 4 B (B–O–B 110 to 142°). That count leaves out Rb.", "The relaxed crystal is itself among the listed phases, one from the Materials Project, and the Materials Project or the COD lists a sample in its space group.", "No moments survive from a start with parallel spins.", "The band gap is indirect, from the zone-boundary point k = (0.5, 0.5, 0) to Γ. The least direct gap lies at Γ. Here k is in the reciprocal axes of the conventional cell."]}, "run_times": {"relaxation_and_ground_state": ["The learned potential PET-MAD, first guess at the structure, which DFT may not use (52 atoms): 21 s on 4 vCPUs (AMD EPYC).", "r²SCAN single point, 2 runs (52 atoms): 24 s (18 k-points, spin-polarised) and 27 s (72 k-points) on 16 vCPUs (AMD EPYC).", "r²SCAN relaxation (52 atoms, 18 k-points, 6 steps): 23 s on 16 vCPUs (AMD EPYC).", "r²SCAN single point with band energies, 2 runs (52 atoms, 18 k-points): 20 s (bands at 30 k-points) and 35 s (bands at 80 k-points) on 16 vCPUs (AMD EPYC).", "Together these used 36 vCPU-minutes."]}}